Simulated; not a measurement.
{"series": "Core levels after adsorption of compounds of Mo on bare Mo(110)", "what_changes": "the ligands", "about": "These values are gathered from the members' own records, and the series may have further members that aren't given here. A pair of members is compared in the methods that have both. The methods disagree on it if two put it in opposite orders, each by more than any stated margin, and it's otherwise too close to tell if one is within that margin. Signs are counted likewise. A percentage is null where the mean size is within the margin. Agreement between methods doesn't show that they're right.", "quantities": [{"quantity": "Mo 3d5/2 binding energy from the Fermi level, in eV", "methods_and_checks": ["Plane-wave PAW DFT in VASP 6.6.1, as the difference of total energies with and without a core hole, corrected on a surface for the hole's periodic images. Each functional takes the same structure, which r²SCAN+rVV10 in our DFT code relaxed, mostly from a learned potential's proposal. Each element's binding energies are tied to one measured line, so the functionals' agreement on their size shows little, and it's their changes between members that test them. The runs have a frozen core, and on our test molecules r²SCAN's 2p shifts of Al, Si, P and S were on average 6 to 7% larger than all-electron PySCF's, by up to 0.6 eV, and some metals' were off by as large a share or more. A small shift whose initial- and final-state parts nearly cancel can be off by a larger one. A member with unlike atoms of an element gives the sort that its note names. Unless the quantity names an element, that atom can be of another element from one member to the next, as the one that binds comes first. Outside metals each face has its own zero, its vacuum level, so a change of binding energy between faces includes that of their potentials, and spectra wouldn't show it as it stands. Members can differ in their site and coverage, and their own records have the known errors."], "members": [{"member": "MoO2Cl2", "note": "3d5/2 of Mo in MoO2Cl2, bonded to 2 O and 2 Cl, and to 2 Mo of the surface; its own record has a doubt; its sort is unchecked against measurements", "r²SCAN": 228.24, "RPBE": 228.21, "PBEsol": 228.22}, {"member": "MoCl5", "note": "3d5/2 of Mo in MoCl5, bonded to 5 Cl, and to 2 Mo of the surface; its own record has a doubt; its sort is unchecked against measurements", "r²SCAN": 227.97, "RPBE": 227.99, "PBEsol": 228.01}, {"member": "MoF6", "note": "3d5/2 of Mo in MoF6, bonded to 6 F; its own record has a doubt; its sort is unchecked against measurements", "r²SCAN": 229.88, "RPBE": 229.91, "PBEsol": 229.94}, {"member": "Mo(CO)6", "note": "", "r²SCAN": 228.05, "RPBE": 228.06, "PBEsol": 228.02}, {"member": "Mo(C6H6)2", "note": "3d5/2 of Mo in Mo(C6H6)2, bonded to 6 C, and to 4 Mo of the surface; its own record has a doubt; its sort is unchecked against measurements", "r²SCAN": 227.52, "RPBE": 227.53, "PBEsol": 227.52}, {"member": "Mo(NMe2)4", "note": "3d5/2 of Mo in Mo(NMe2)4, bonded to 4 N, and to 3 Mo of the surface; its own record has a doubt; its sort is unchecked against measurements", "r²SCAN": 228.25, "RPBE": 228.21, "PBEsol": 228.22}, {"member": "Mo(NtBu)2(NMe2)2", "note": "3d5/2 of Mo in Mo(NtBu)2(NMe2)2, bonded to 4 N, and to 2 Mo of the surface; its sort is unchecked against measurements", "r²SCAN": 228.27, "RPBE": 228.17, "PBEsol": 228.17}], "agreement": {"margin": 0.1, "all methods": {"on_each_member's_sign": {"agree": 7, "disagree": 0}, "on_each_pair's_order": {"agree": 17, "disagree": 0, "too_close_to_tell": 4}}, "RPBE against r²SCAN": {"on_each_member's_sign": {"agree": 7, "disagree": 0}, "on_each_pair's_order": {"agree": 17, "disagree": 0, "too_close_to_tell": 4}, "mean_difference": -0.0143, "mean_absolute_difference_as_percent_of_the_mean_size": 0.0, "mean_absolute_difference_in_changes_between_members_as_percent_of_their_mean_size": 7.0}, "PBEsol against r²SCAN": {"on_each_member's_sign": {"agree": 7, "disagree": 0}, "on_each_pair's_order": {"agree": 17, "disagree": 0, "too_close_to_tell": 4}, "mean_difference": -0.0114, "mean_absolute_difference_as_percent_of_the_mean_size": 0.0, "mean_absolute_difference_in_changes_between_members_as_percent_of_their_mean_size": 8.2}}}, {"quantity": "shift of the named atom's line from the free molecule's, in eV", "methods_and_checks": ["Plane-wave PAW DFT in VASP 6.6.1, as the difference of total energies with and without a core hole, corrected on a surface for the hole's periodic images. Each functional takes the same structure, which r²SCAN+rVV10 in our DFT code relaxed, mostly from a learned potential's proposal. Each element's binding energies are tied to one measured line, so the functionals' agreement on their size shows little, and it's their changes between members that test them. The runs have a frozen core, and on our test molecules r²SCAN's 2p shifts of Al, Si, P and S were on average 6 to 7% larger than all-electron PySCF's, by up to 0.6 eV, and some metals' were off by as large a share or more. A small shift whose initial- and final-state parts nearly cancel can be off by a larger one. A member with unlike atoms of an element gives the sort that its note names. Unless the quantity names an element, that atom can be of another element from one member to the next, as the one that binds comes first. Outside metals each face has its own zero, its vacuum level, so a change of binding energy between faces includes that of their potentials, and spectra wouldn't show it as it stands. Members can differ in their site and coverage, and their own records have the known errors."], "members": [{"member": "MoO2Cl2", "note": "3d5/2 of Mo in MoO2Cl2, bonded to 2 O and 2 Cl, and to 2 Mo of the surface; counted from free MoO2Cl2's Mo bonded to 2 O and 2 Cl; its own record has a doubt; its sort is unchecked against measurements", "r²SCAN": -6.74, "RPBE": -6.5, "PBEsol": -6.18}, {"member": "MoF6", "note": "3d5/2 of Mo in MoF6, bonded to 6 F; counted from free MoF6's Mo bonded to 6 F; its own record has a doubt; its sort is unchecked against measurements", "r²SCAN": -9.16, "RPBE": -8.56, "PBEsol": -8.23}, {"member": "Mo(CO)6", "note": "", "r²SCAN": -2.16, "RPBE": -2.2, "PBEsol": -2.03}, {"member": "Mo(C6H6)2", "note": "3d5/2 of Mo in Mo(C6H6)2, bonded to 6 C, and to 4 Mo of the surface; counted from free Mo(C6H6)2's Mo bonded to 12 C; its own record has a doubt; its sort is unchecked against measurements", "r²SCAN": -0.27, "RPBE": -0.48, "PBEsol": -0.3}, {"member": "Mo(NMe2)4", "note": "3d5/2 of Mo in Mo(NMe2)4, bonded to 4 N, and to 3 Mo of the surface; counted from free Mo(NMe2)4's Mo bonded to 4 N; its own record has a doubt; its sort is unchecked against measurements", "r²SCAN": -0.61, "RPBE": -0.67, "PBEsol": -0.31}, {"member": "Mo(NtBu)2(NMe2)2", "note": "3d5/2 of Mo in Mo(NtBu)2(NMe2)2, bonded to 4 N, and to 2 Mo of the surface; counted from free Mo(NtBu)2(NMe2)2's Mo bonded to 4 N; its sort is unchecked against measurements", "r²SCAN": -2.27, "RPBE": -2.25, "PBEsol": -1.93}], "agreement": {"margin": 0.1, "all methods": {"on_each_member's_sign": {"agree": 6, "disagree": 0}, "on_each_pair's_order": {"agree": 13, "disagree": 0, "too_close_to_tell": 2}}, "RPBE against r²SCAN": {"on_each_member's_sign": {"agree": 6, "disagree": 0}, "on_each_pair's_order": {"agree": 14, "disagree": 0, "too_close_to_tell": 1}, "mean_difference": 0.0917, "mean_absolute_difference_as_percent_of_the_mean_size": 5.5, "mean_absolute_difference_in_changes_between_members_as_percent_of_their_mean_size": 8.0}, "PBEsol against r²SCAN": {"on_each_member's_sign": {"agree": 6, "disagree": 0}, "on_each_pair's_order": {"agree": 13, "disagree": 0, "too_close_to_tell": 2}, "mean_difference": 0.372, "mean_absolute_difference_as_percent_of_the_mean_size": 10.8, "mean_absolute_difference_in_changes_between_members_as_percent_of_their_mean_size": 9.7}}}, {"quantity": "Cl 2p3/2 binding energy from the Fermi level, in eV", "methods_and_checks": ["Plane-wave PAW DFT in VASP 6.6.1, as the difference of total energies with and without a core hole, corrected on a surface for the hole's periodic images. Each functional takes the same structure, which r²SCAN+rVV10 in our DFT code relaxed, mostly from a learned potential's proposal. Each element's binding energies are tied to one measured line, so the functionals' agreement on their size shows little, and it's their changes between members that test them. The runs have a frozen core, and on our test molecules r²SCAN's 2p shifts of Al, Si, P and S were on average 6 to 7% larger than all-electron PySCF's, by up to 0.6 eV, and some metals' were off by as large a share or more. A small shift whose initial- and final-state parts nearly cancel can be off by a larger one. A member with unlike atoms of an element gives the sort that its note names. Unless the quantity names an element, that atom can be of another element from one member to the next, as the one that binds comes first. Outside metals each face has its own zero, its vacuum level, so a change of binding energy between faces includes that of their potentials, and spectra wouldn't show it as it stands. Members can differ in their site and coverage, and their own records have the known errors."], "members": [{"member": "MoO2Cl2", "note": "2p3/2 of Cl in MoO2Cl2, bonded to Mo, and to 2 Mo of the surface; its own record has a doubt; its sort is unchecked against measurements", "r²SCAN": 199.25, "RPBE": 199.28, "PBEsol": 199.31}, {"member": "MoCl5", "note": "2p3/2 of Cl in MoCl5, bonded to Mo, and to 3 Mo of the surface; its own record has a doubt; its sort is unchecked against measurements", "r²SCAN": 199.44, "RPBE": 199.48, "PBEsol": 199.54}], "agreement": {"margin": 0.1, "all methods": {"on_each_member's_sign": {"agree": 2, "disagree": 0}, "on_each_pair's_order": {"agree": 1, "disagree": 0}}, "RPBE against r²SCAN": {"on_each_member's_sign": {"agree": 2, "disagree": 0}, "on_each_pair's_order": {"agree": 1, "disagree": 0}, "mean_difference": 0.035, "mean_absolute_difference_as_percent_of_the_mean_size": 0.0, "mean_absolute_difference_in_changes_between_members_as_percent_of_their_mean_size": 5.3}, "PBEsol against r²SCAN": {"on_each_member's_sign": {"agree": 2, "disagree": 0}, "on_each_pair's_order": {"agree": 1, "disagree": 0}, "mean_difference": 0.08, "mean_absolute_difference_as_percent_of_the_mean_size": 0.0, "mean_absolute_difference_in_changes_between_members_as_percent_of_their_mean_size": 21.1}}}, {"quantity": "O 1s binding energy from the Fermi level, in eV", "methods_and_checks": ["Plane-wave PAW DFT in VASP 6.6.1, as the difference of total energies with and without a core hole, corrected on a surface for the hole's periodic images. Each functional takes the same structure, which r²SCAN+rVV10 in our DFT code relaxed, mostly from a learned potential's proposal. Each element's binding energies are tied to one measured line, so the functionals' agreement on their size shows little, and it's their changes between members that test them. The runs have a frozen core, and on our test molecules r²SCAN's 2p shifts of Al, Si, P and S were on average 6 to 7% larger than all-electron PySCF's, by up to 0.6 eV, and some metals' were off by as large a share or more. A small shift whose initial- and final-state parts nearly cancel can be off by a larger one. A member with unlike atoms of an element gives the sort that its note names. Unless the quantity names an element, that atom can be of another element from one member to the next, as the one that binds comes first. Outside metals each face has its own zero, its vacuum level, so a change of binding energy between faces includes that of their potentials, and spectra wouldn't show it as it stands. Members can differ in their site and coverage, and their own records have the known errors."], "members": [{"member": "MoO2Cl2", "note": "1s of O in MoO2Cl2, bonded to Mo, and to Mo of the surface; its own record has a doubt; its sort is unchecked against measurements", "r²SCAN": 529.75, "RPBE": 529.82, "PBEsol": 530.01}, {"member": "Mo(CO)6", "note": "", "r²SCAN": 531.15, "RPBE": 531.2, "PBEsol": 531.37}], "agreement": {"margin": 0.1, "all methods": {"on_each_member's_sign": {"agree": 2, "disagree": 0}, "on_each_pair's_order": {"agree": 1, "disagree": 0}}, "RPBE against r²SCAN": {"on_each_member's_sign": {"agree": 2, "disagree": 0}, "on_each_pair's_order": {"agree": 1, "disagree": 0}, "mean_difference": 0.06, "mean_absolute_difference_as_percent_of_the_mean_size": 0.0, "mean_absolute_difference_in_changes_between_members_as_percent_of_their_mean_size": 1.4}, "PBEsol against r²SCAN": {"on_each_member's_sign": {"agree": 2, "disagree": 0}, "on_each_pair's_order": {"agree": 1, "disagree": 0}, "mean_difference": 0.24, "mean_absolute_difference_as_percent_of_the_mean_size": 0.0, "mean_absolute_difference_in_changes_between_members_as_percent_of_their_mean_size": 2.9}}}, {"quantity": "shift from the substrate's own line, of a surface atom that the species has changed, in eV", "methods_and_checks": ["Plane-wave PAW DFT in VASP 6.6.1, as the difference of total energies with and without a core hole, corrected on a surface for the hole's periodic images. Each functional takes the same structure, which r²SCAN+rVV10 in our DFT code relaxed, mostly from a learned potential's proposal. Each element's binding energies are tied to one measured line, so the functionals' agreement on their size shows little, and it's their changes between members that test them. The runs have a frozen core, and on our test molecules r²SCAN's 2p shifts of Al, Si, P and S were on average 6 to 7% larger than all-electron PySCF's, by up to 0.6 eV, and some metals' were off by as large a share or more. A small shift whose initial- and final-state parts nearly cancel can be off by a larger one. A member with unlike atoms of an element gives the sort that its note names. Unless the quantity names an element, that atom can be of another element from one member to the next, as the one that binds comes first. Outside metals each face has its own zero, its vacuum level, so a change of binding energy between faces includes that of their potentials, and spectra wouldn't show it as it stands. Members can differ in their site and coverage, and their own records have the known errors."], "members": [{"member": "MoO2Cl2", "note": "3d5/2 of surface Mo bonded to 10 Mo, and to O of the species; its own record has a doubt; its sort is unchecked against measurements", "r²SCAN": 0.41, "RPBE": 0.35, "PBEsol": 0.35}, {"member": "MoCl5", "note": "3d5/2 of surface Mo bonded to 10 Mo, and to Cl of the species; its own record has a doubt; its sort is unchecked against measurements", "r²SCAN": -0.18, "RPBE": -0.19, "PBEsol": -0.18}, {"member": "MoF6", "note": "3d5/2 of surface Mo bonded to 10 Mo, and to F of the species; its sort is unchecked against measurements", "r²SCAN": -0.09, "RPBE": -0.1, "PBEsol": -0.08}, {"member": "Mo(CO)6", "note": "3d5/2 of surface Mo bonded to 10 Mo, and to 2 C of the species; its own record has a doubt; its sort is unchecked against measurements", "r²SCAN": -0.31, "RPBE": -0.31, "PBEsol": -0.32}, {"member": "Mo(C6H6)2", "note": "3d5/2 of surface Mo bonded to 10 Mo, and to 2 C of the species; its own record has a doubt; its sort is unchecked against measurements", "r²SCAN": -0.24, "RPBE": -0.24, "PBEsol": -0.25}, {"member": "Mo(NMe2)4", "note": "3d5/2 of surface Mo bonded to 10 Mo, and to N and Mo of the species; its own record has a doubt; its sort is unchecked against measurements", "r²SCAN": -0.05, "RPBE": -0.07, "PBEsol": -0.07}, {"member": "Mo(NtBu)2(NMe2)2", "note": "3d5/2 of surface Mo bonded to 10 Mo, and to N of the species; its sort is unchecked against measurements", "r²SCAN": 0.26, "RPBE": 0.2, "PBEsol": 0.2}], "agreement": {"margin": 0.1, "all methods": {"on_each_member's_sign": {"agree": 5, "disagree": 0, "too_close_to_tell": 2}, "on_each_pair's_order": {"agree": 17, "disagree": 0, "too_close_to_tell": 4}}, "RPBE against r²SCAN": {"on_each_member's_sign": {"agree": 5, "disagree": 0, "too_close_to_tell": 2}, "on_each_pair's_order": {"agree": 17, "disagree": 0, "too_close_to_tell": 4}, "mean_difference": -0.0229, "mean_absolute_difference_as_percent_of_the_mean_size": 10.4, "mean_absolute_difference_in_changes_between_members_as_percent_of_their_mean_size": 9.4}, "PBEsol against r²SCAN": {"on_each_member's_sign": {"agree": 5, "disagree": 0, "too_close_to_tell": 2}, "on_each_pair's_order": {"agree": 17, "disagree": 0, "too_close_to_tell": 4}, "mean_difference": -0.0214, "mean_absolute_difference_as_percent_of_the_mean_size": 11.0, "mean_absolute_difference_in_changes_between_members_as_percent_of_their_mean_size": 10.3}}}, {"quantity": "C 1s binding energy from the Fermi level, in eV", "methods_and_checks": ["Plane-wave PAW DFT in VASP 6.6.1, as the difference of total energies with and without a core hole, corrected on a surface for the hole's periodic images. Each functional takes the same structure, which r²SCAN+rVV10 in our DFT code relaxed, mostly from a learned potential's proposal. Each element's binding energies are tied to one measured line, so the functionals' agreement on their size shows little, and it's their changes between members that test them. The runs have a frozen core, and on our test molecules r²SCAN's 2p shifts of Al, Si, P and S were on average 6 to 7% larger than all-electron PySCF's, by up to 0.6 eV, and some metals' were off by as large a share or more. A small shift whose initial- and final-state parts nearly cancel can be off by a larger one. A member with unlike atoms of an element gives the sort that its note names. Unless the quantity names an element, that atom can be of another element from one member to the next, as the one that binds comes first. Outside metals each face has its own zero, its vacuum level, so a change of binding energy between faces includes that of their potentials, and spectra wouldn't show it as it stands. Members can differ in their site and coverage, and their own records have the known errors."], "members": [{"member": "Mo(CO)6", "note": "", "r²SCAN": 284.46, "RPBE": 284.51, "PBEsol": 284.74}, {"member": "Mo(C6H6)2", "note": "1s of C in Mo(C6H6)2, bonded to H and 2 C, and to 2 Mo of the surface; its own record has a doubt; its sort is unchecked against measurements", "r²SCAN": 284.5, "RPBE": 284.55, "PBEsol": 284.68}, {"member": "Mo(NMe2)4", "note": "1s of C in Mo(NMe2)4, bonded to 3 H and N; the mean of 7 at 285.37 and 1 at 286.44 in r²SCAN; its own record has a doubt; its sort is unchecked against measurements. With a hole in every cell the work function is under 2 eV, so the species probably draws too many electrons.", "r²SCAN": 285.5, "RPBE": 285.43, "PBEsol": 285.41}, {"member": "Mo(NtBu)2(NMe2)2", "note": "1s of C in Mo(NtBu)2(NMe2)2, bonded to 3 H and N; its sort is unchecked against measurements", "r²SCAN": 285.46, "RPBE": 285.4, "PBEsol": 285.37}], "agreement": {"margin": 0.1, "all methods": {"on_each_member's_sign": {"agree": 4, "disagree": 0}, "on_each_pair's_order": {"agree": 4, "disagree": 0, "too_close_to_tell": 2}}, "RPBE against r²SCAN": {"on_each_member's_sign": {"agree": 4, "disagree": 0}, "on_each_pair's_order": {"agree": 4, "disagree": 0, "too_close_to_tell": 2}, "mean_difference": -0.0075, "mean_absolute_difference_as_percent_of_the_mean_size": 0.0, "mean_absolute_difference_in_changes_between_members_as_percent_of_their_mean_size": 11.5}, "PBEsol against r²SCAN": {"on_each_member's_sign": {"agree": 4, "disagree": 0}, "on_each_pair's_order": {"agree": 4, "disagree": 0, "too_close_to_tell": 2}, "mean_difference": 0.07, "mean_absolute_difference_as_percent_of_the_mean_size": 0.1, "mean_absolute_difference_in_changes_between_members_as_percent_of_their_mean_size": 33.8}}}, {"quantity": "N 1s binding energy from the Fermi level, in eV", "methods_and_checks": ["Plane-wave PAW DFT in VASP 6.6.1, as the difference of total energies with and without a core hole, corrected on a surface for the hole's periodic images. Each functional takes the same structure, which r²SCAN+rVV10 in our DFT code relaxed, mostly from a learned potential's proposal. Each element's binding energies are tied to one measured line, so the functionals' agreement on their size shows little, and it's their changes between members that test them. The runs have a frozen core, and on our test molecules r²SCAN's 2p shifts of Al, Si, P and S were on average 6 to 7% larger than all-electron PySCF's, by up to 0.6 eV, and some metals' were off by as large a share or more. A small shift whose initial- and final-state parts nearly cancel can be off by a larger one. A member with unlike atoms of an element gives the sort that its note names. Unless the quantity names an element, that atom can be of another element from one member to the next, as the one that binds comes first. Outside metals each face has its own zero, its vacuum level, so a change of binding energy between faces includes that of their potentials, and spectra wouldn't show it as it stands. Members can differ in their site and coverage, and their own records have the known errors."], "members": [{"member": "Mo(NMe2)4", "note": "1s of N in Mo(NMe2)4, bonded to 2 C and Mo, and to Mo of the surface; its own record has a doubt; its sort is unchecked against measurements", "r²SCAN": 398.47, "RPBE": 398.5, "PBEsol": 398.67}, {"member": "Mo(NtBu)2(NMe2)2", "note": "1s of N in Mo(NtBu)2(NMe2)2, bonded to 2 C and Mo, and to Mo of the surface; its sort is unchecked against measurements", "r²SCAN": 398.54, "RPBE": 398.58, "PBEsol": 398.73}], "agreement": {"margin": 0.1, "all methods": {"on_each_member's_sign": {"agree": 2, "disagree": 0}, "on_each_pair's_order": {"agree": 0, "disagree": 0, "too_close_to_tell": 1}}, "RPBE against r²SCAN": {"on_each_member's_sign": {"agree": 2, "disagree": 0}, "on_each_pair's_order": {"agree": 0, "disagree": 0, "too_close_to_tell": 1}, "mean_difference": 0.035, "mean_absolute_difference_as_percent_of_the_mean_size": 0.0, "mean_absolute_difference_in_changes_between_members_as_percent_of_their_mean_size": null}, "PBEsol against r²SCAN": {"on_each_member's_sign": {"agree": 2, "disagree": 0}, "on_each_pair's_order": {"agree": 0, "disagree": 0, "too_close_to_tell": 1}, "mean_difference": 0.195, "mean_absolute_difference_as_percent_of_the_mean_size": 0.0, "mean_absolute_difference_in_changes_between_members_as_percent_of_their_mean_size": null}}}]}